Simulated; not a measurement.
{"formula": "AgInAl4Te8", "space_group": "C2", "property": "orbital make-up of the electronic states", "method": {"name": "r²SCAN+rVV10, with Löwdin's projections of the states", "program": "our DFT code", "known_error": "In our tests on 61 crystals, our DFT code and VASP agreed within 0.05 eV on a centre and 1 point on a share nine times in ten, but another choice of orbitals often changes a share by 10 to 60% of itself, and typically moves a centre by 0.1 eV, or by 0.3 for an early metal's d and 0.7 for a metal's p."}, "notes": ["Our DFT code projects the states on free atoms' orbitals, made orthogonal by Löwdin's method, and our own script averages over energy, so counts and shares are approximate.", "A shell's centre is the mean energy of the middle 80% of its filled states, over all its element's atoms, and its marks are the means around their 10% and 90% points. Its count includes its share of the bonds, so a formally empty shell has one too.", "The shares of the highest filled and the lowest empty state are means over any states that are degenerate with them. Those within 0.3 eV can differ, since a flatter band nearby can outweigh that state.", "The rest of the states lies in shells that aren't named, such as most elements' outer s, or in no orbital, as between the atoms. Most metals' empty p shells aren't projected on, so their neighbours' counts and shares take in part of that weight.", "These states are calculated without spin–orbit coupling, which would split In 5p and Te 5p.", "The remaining notes are on the crystal's structure and ground state.", "r²SCAN+rVV10 puts Cu's and Ag's filled d levels too high, so such a compound's gap is typically 0.6 to 1.1 eV too narrow, and can close.", "With spin–orbit coupling a gap in r²SCAN+rVV10 is usually too narrow, so it needn't be nearer the real one than the gap without."], "values": {"filled_shells": {"Ag 4d": {"electrons_per_atom": 9.9, "centre_eV": -3.45, "lower_mark_eV": -4.1, "upper_mark_eV": -1.7}, "In 5s": {"electrons_per_atom": 1.1, "centre_eV": -6.26, "lower_mark_eV": -11.2, "upper_mark_eV": -3.9}, "In 5p": {"electrons_per_atom": 1.7, "centre_eV": null, "lower_mark_eV": null, "upper_mark_eV": -1.8}, "Al 3p": {"electrons_per_atom": 1.8, "centre_eV": null, "lower_mark_eV": null, "upper_mark_eV": -1.5}, "Te 5s": {"electrons_per_atom": 1.7, "centre_eV": -11.07, "lower_mark_eV": -11.9, "upper_mark_eV": -6.8}, "Te 5p": {"electrons_per_atom": 4.4, "centre_eV": -2.51, "lower_mark_eV": -5.1, "upper_mark_eV": -0.6}}, "shares_within_0.3_eV_of_the_valence_band_top_percent": {"Te 5p": 82, "Ag 4d": 9, "Al 3p": 3, "Te 5s": 1, "the rest": 4}, "shares_within_0.3_eV_of_the_conduction_band_bottom_percent": {"Te 5p": 39, "In 5s": 34, "Te 5s": 7, "Al 3p": 6, "In 5p": 1, "the rest": 13}, "shares_of_the_highest_filled_state_percent": {"Te 5p": 84, "Ag 4d": 9, "Al 3p": 1, "Te 5s": 1, "the rest": 4}, "shares_of_the_lowest_empty_state_percent": {"Te 5p": 39, "In 5s": 35, "Te 5s": 6, "Al 3p": 4, "In 5p": 1, "the rest": 15}}, "structure": {"cell": {"a": 8.695, "b": 11.82, "c": 8.694, "beta": 90.23}, "sites": [["Ag", "2a", 0, 0, 0], ["In", "2b", 0, 0.5066, 0.5], ["Al", "2a", 0, 0.5156, 0], ["Al", "2b", 0, 0.9905, 0.5], ["Al", "4c", 0.2397, 0.7537, 0.2458], ["Te", "4c", 0.007, 0.3678, 0.2355], ["Te", "4c", 0.0167, 0.8642, 0.7416], ["Te", "4c", 0.2315, 0.1399, 0.4889], ["Te", "4c", 0.2447, 0.6399, 0.9903]], "relaxed_in": "r²SCAN+rVV10", "starting_structure": "a calculated one from the Materials Project"}, "ground_state": {"method": "r²SCAN+rVV10", "program": "our DFT code", "energy_above_hull_meV_per_atom": 0, "magnetic_order": "none"}, "notes_on_the_results": {"notes": ["Part of In 5p lies far down, among the s bands, which pull its lower mark down to −11.5 eV, and can pull its centre too, which comes out at −4.63 eV, so neither is given as a value.", "Part of Al 3p lies far down, among the s bands, which pull its lower mark down to −11.2 eV, and can pull its centre too, which comes out at −4.81 eV, so neither is given as a value.", "Energies are from the valence-band top, and states are counted down to −12 eV, or −17 for In 5s, In 5p, Al 3p, Te 5s and Te 5p. A shell may have gaps between its marks, so its centre is a mean and needn't be a level. Weight in a distant band can pull a mark far out, and the centre too."]}, "run_times": {"this_property": ["Our DFT code, r²SCAN+rVV10 single point with density of states (14 atoms, 4×4×4 k-mesh, 448-point k-mesh for the density of states): 71 s on 16 vCPUs (AMD EPYC)."]}}